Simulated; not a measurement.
{"subject": "Diffusion of one Cu adatom on bare TiC(100)", "series": ["Adatoms on bare TiC(100), in which the adatom changes", "Cu adatoms on bare faces of compounds and semiconductors, in which the substrate changes"], "substrate": "The cell has Ti₃₆C₃₆ and one adatom, in 9.17 × 9.17 Å at 90°, and is 22.0 Å high. The slab was cut from the bulk crystal, with 4 atomic layers. The lowest 2 are held at the bulk's places. Its lattice constants are r²SCAN+rVV10's. The clean slab was relaxed in each semilocal method, also from one random shake, which found nothing lower by over 0.02 eV.", "method": {"r²SCAN+rVV10": "Plane-wave PAW in the DFT code, with a cutoff of 450 eV (the middle of a smooth one), 4 × 4 k-points shifted off Γ, Gaussian smearing of 0.15 eV extrapolated to zero, and a dipole correction. Sites and saddles were run without spin, unless a test of each found a lower magnetic state. Each site and saddle is converged to 0.03 eV/Å on DFT's own forces, and each saddle's DFT curvature along its path is negative or nearly zero, unless a doubt says otherwise. Forces had an SCF tolerance of 1e-6 eV an atom, which is looser than the default. Each energy had the default, and the program's search for lower electronic states.", "rev-vdW-DF2": "Converged in the same way in the same cell, with a cutoff of 420 eV. Its points began at r²SCAN+rVV10's, and it had no search of its own for other sites or paths.", "RPBE": "Converged in the same way in the same cell, with a cutoff of 420 eV. Its points began at r²SCAN+rVV10's, and it had no search of its own for other sites or paths.", "search": "The learned potential PET-MAD-S v1.6.0 and then PET-OMat-S v1.0.0, corrected to this case's 10 r²SCAN+rVV10 points, proposed the structures. From 6 unlike places it found 2 sites and traced 2 paths between sites. Exchange with the surface's atoms isn't covered. Every energy here is DFT's, but which sites a saddle joins, and the stability of each point in other directions, rest on that corrected potential.", "left_out": "The energies have no zero-point or thermal part, and no spin–orbit coupling. The cell is neutral, and the surface has no defects but those named."}, "known_errors": ["Against 87 measured barriers on flat faces, mostly of metals, r²SCAN+rVV10's median error is 26% (0.08 eV), more often too high than too low, which misses our mark of 20%. Between cases that share an adatom or a substrate and differ by over 0.1 eV, it has the right order in 169 of 186 pairs, with a mean error of 47% of the mean difference. The measurements have errors too, and those of different laboratories sometimes differ severalfold. Only 9 of them aren't on metals (Ge(001), Si(001), TiO2(110), graphene), and there the median error is 31% (0.09 eV), or 26% in PBEsol.", "Against 26 measured adsorption energies of metal atoms, nearly all on metals, r²SCAN+rVV10's median error is 26% (0.53 eV; always guessing the measured median gives 15%), and it binds too strongly in 21. That misses our mark of 10%.", "A harder search from other starts, begun on another potential, was made for 19 random cases of this sort (4 slower ones, on the less symmetric faces above all, had not ended, and may do worse). It changed 1 of 18 barriers by over 0.03 eV (+0.12 eV), and 3 more had a value in only one of the searches. Rearranged structures are only met by chance, and it met one over 0.1 eV below the usual search's lowest in 4 of those cases. In one its lowest site was 0.1 eV (3%) lower.", "Thicker or wider slabs of this sort weren't tried with an adatom."], "meanings": "An adsorption energy is from the clean slab and the free atom, and is negative where the atom binds. A barrier for hopping is the highest saddle on the lowest route that was found from the adatom's lowest site to a copy of it, less that site's energy. A structure counts as rearranged, and not as a site, if an atom of the slab has left its place, or if the adatom lies over 2 Å below where it would touch the slab from above (by covalent radii).", "energies_eV": {"barrier for hopping, in the easiest direction": {"r²SCAN+rVV10": 0.197, "rev-vdW-DF2": 0.224, "RPBE": 0.238}, "adsorption energy": {"r²SCAN+rVV10": -2.616, "rev-vdW-DF2": -2.365, "RPBE": -1.83}}, "agreement_between_methods": ["The barrier for hopping spans 0.041 eV among these 3 methods, or 19% of their mean size.", "The adsorption energy spans 0.786 eV among these 3 methods, or 35% of their mean size.", "They agree on the sign of each energy that more than one of them gives."], "rates_per_second": {"about": "At 25, 100, 250 and 400 °C, for crossing one copy of that saddle from the site that its barrier counts from, by transition-state theory with no tunnelling or recrossing. Every method takes r²SCAN+rVV10's prefactors, which treat the adatom alone, on a held slab, as a quantum harmonic oscillator. The prefactors haven't been checked against measurements, and an error of 0.1 eV in a barrier changes a rate 49-fold at 25 °C and 5.6-fold at 400 °C.", "hopping, in the easiest direction": {"prefactor": "6.2e11, 6.2e11, 6.2e11, 6.2e11 (from vibrations of 1.4, 1.4 and 7.7 THz at the site, and 4.1 and 6.2 THz across the saddle)", "r²SCAN+rVV10": "2.9e8, 1.3e9, 7.8e9, 2.1e10", "rev-vdW-DF2": "1.0e8, 5.8e8, 4.3e9, 1.3e10", "RPBE": "5.9e7, 3.8e8, 3.1e9, 1.0e10", "fastest_over_slowest": "4.9, 3.6, 2.5, 2"}}, "routes_in_r²SCAN+rVV10": {"barrier for hopping, in the easiest direction": "Routes of this height span the whole plane. On the corrected potential one of them has 2 moves, of 1.5 and 1.5 Å, and advances by (0.0, -3.1) Å."}, "sites_and_saddles_in_r²SCAN+rVV10": {"lowest site": {"nearest_neighbours_A": "1 C at 1.82, 4 Ti at 2.94", "height_over_the_clean_slab's_outermost_atom_A": 1.84, "most_displaced_atom_of_the_slab": "Ti, by 0.04 Å", "adatom's_Bader_charge_e": 0.18, "adatom's_Hirshfeld_moment_muB": 0.0, "change_in_the_work_function_eV": -0.82, "atoms_around_the_adatom_A": "Cu 0.00 0.00 0.00; C 0.00 0.00 -1.82; Ti -1.56 -1.56 -1.94; Ti 1.56 -1.56 -1.94; Ti -1.56 1.56 -1.94; Ti 1.56 1.56 -1.94; C 0.00 -3.07 -1.83; C -3.07 0.00 -1.83; C 3.07 0.00 -1.83; C 0.00 3.07 -1.83; Ti 0.00 0.00 -4.05"}, "saddle of the hop": {"energy_over_the_lowest_site_eV": 0.197, "nearest_neighbours_A": "1 C at 2.01, 1 C at 2.30, 2 Ti at 2.43", "height_over_the_clean_slab's_outermost_atom_A": 1.65, "most_displaced_atom_of_the_slab": "C, by 0.13 Å", "adatom's_Bader_charge_e": 0.27, "adatom's_Hirshfeld_moment_muB": 0.0, "change_in_the_work_function_eV": -0.64, "adatom's_rough_share_of_the_motion_along_the_path": 0.95, "atoms_around_the_adatom_A": "Cu 0.00 0.00 0.00; C 1.31 0.00 -1.53; C -1.73 0.00 -1.52; Ti -0.24 -1.61 -1.81; Ti -0.24 1.61 -1.81; Ti 2.84 -1.54 -1.74; Ti 2.84 1.54 -1.74; C 1.30 -3.07 -1.67; C 1.30 3.07 -1.67; C -1.75 -3.07 -1.67; C -1.75 3.07 -1.67; Ti -3.28 -1.53 -1.74; Ti -3.28 1.53 -1.74; Ti 1.30 0.00 -3.86; C -0.23 -1.52 -3.84; C -0.23 1.53 -3.84"}, "other site 1": {"energy_over_the_lowest_site_eV": 0.194, "nearest_neighbours_A": "1 C at 2.10, 1 C at 2.15, 2 Ti at 2.41", "height_over_the_clean_slab's_outermost_atom_A": 1.63, "most_displaced_atom_of_the_slab": "C, by 0.15 Å", "adatom's_Bader_charge_e": 0.28, "adatom's_Hirshfeld_moment_muB": 0.0, "change_in_the_work_function_eV": -0.62, "atoms_around_the_adatom_A": "Cu 0.00 0.00 0.00; C 1.48 0.00 -1.49; C -1.55 0.00 -1.49; Ti -0.04 -1.62 -1.79; Ti -0.04 1.62 -1.79; C 1.48 -3.07 -1.65; C 1.48 3.07 -1.65; Ti 3.02 -1.53 -1.71; Ti 3.02 1.54 -1.71; C -1.57 -3.07 -1.65; C -1.57 3.07 -1.65; Ti -3.10 -1.53 -1.71; Ti -3.10 1.54 -1.71; C -0.04 -1.52 -3.82; C -0.04 1.52 -3.82; Ti 1.48 0.00 -3.84; Ti -1.57 0.00 -3.85"}}, "clean_surface": {"work_function_eV": {"r²SCAN+rVV10": 4.51, "rev-vdW-DF2": 4.66, "RPBE": 4.27}, "top_layer's_d_band_centre_from_the_Fermi_level_eV": {"r²SCAN+rVV10": {"Ti": 1.91}}}, "free_atom": {"moment_muB": {"r²SCAN+rVV10": 1.0, "rev-vdW-DF2": 1.0, "RPBE": 1.0}}, "run_times": ["r²SCAN+rVV10 relaxation of a clean slab (72 atoms): 227 s on 16 vCPUs (AMD EPYC).", "search for sites and paths on the learned potential PET-MAD-S v1.6.0 (73 atoms): 59 s on 8 vCPUs (Intel Xeon).", "r²SCAN+rVV10 single points that steer the search in the DFT code (73 atoms): 236 s on 16 vCPUs (AMD EPYC).", "search for sites and paths on the learned potential PET-OMat-S v1.0.0, corrected to the DFT points so far, 3 runs (73 atoms): 116 to 137 s each on 8 vCPUs (AMD EPYC).", "r²SCAN+rVV10 points that settle a minimum, and its search for lower states, in the DFT code, 2 runs (73 atoms): 300 to 306 s each on 16 vCPUs (AMD EPYC).", "r²SCAN+rVV10 points that settle a saddle, and its search for lower states, in the DFT code (73 atoms): 367 s on 16 vCPUs (AMD EPYC).", "r²SCAN+rVV10 single point of a clean slab, with the search for lower states, in the DFT code (72 atoms): 916 s on 16 vCPUs (Intel Xeon).", "r²SCAN+rVV10 states of a free atom in the DFT code (1 atoms): 31 s on 8 vCPUs (AMD EPYC).", "r²SCAN+rVV10 single points for the adatom's vibrations in the DFT code, 2 runs (73 atoms): 155 to 288 s each on 16 vCPUs (AMD EPYC, Intel Xeon).", "rev-vdW-DF2 relaxation of a clean slab, 2 runs (72 atoms): 14 to 147 s each on 16 vCPUs (AMD EPYC).", "rev-vdW-DF2 single point of a clean slab, with the search for lower states, in the DFT code (72 atoms): 226 s on 16 vCPUs (Intel Xeon).", "rev-vdW-DF2 states of a free atom in the DFT code (1 atoms): 23 s on 8 vCPUs (AMD EPYC).", "rev-vdW-DF2 points that settle a minimum, and its search for lower states, in the DFT code, 2 runs (73 atoms): 243 to 293 s each on 16 vCPUs (AMD EPYC, Intel Xeon).", "rev-vdW-DF2 points that settle a saddle, and its search for lower states, in the DFT code (73 atoms): 370 s on 16 vCPUs (AMD EPYC 9755).", "RPBE relaxation of a clean slab, 2 runs (72 atoms): 15 to 129 s each on 16 vCPUs (AMD EPYC).", "RPBE single point of a clean slab, with the search for lower states, in the DFT code (72 atoms): 181 s on 16 vCPUs (Intel Xeon).", "RPBE states of a free atom in the DFT code (1 atoms): 11 s on 8 vCPUs (AMD EPYC).", "RPBE points that settle a minimum, and its search for lower states, in the DFT code, 2 runs (73 atoms): 156 to 197 s each on 16 vCPUs (AMD EPYC).", "RPBE points that settle a saddle, and its search for lower states, in the DFT code (73 atoms): 392 s on 16 vCPUs (AMD EPYC 9755)."]}